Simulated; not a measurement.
{"material": "amorphous SiO₂/largely crystalline HfO₂ with an oxide layer of 50% Be and 50% P, at 3.6×10¹⁴ cations/cm²", "family": "thinner and thicker dipole layers between amorphous silica and largely crystalline hafnia", "design": {"dopant": "P", "codopant": "Be", "share": 50, "cations": 4}, "added_cations_1e14_per_cm2": {"Be": 1.81, "P": 1.81}, "method": "Learned potentials made this structure. NEP89 quenched the two films, and PET-MAD relaxed them, and then, with every mass set to 25 u, melted the middle of the stack at 5000 K, held it at 3200 K for 4.5 ps, cooled it to 1400 K in 9 ps and then to 100 K, and relaxed it. r²SCAN at 500 eV (PAW, Γ point, dipole correction) then relaxed it for up to 12 steps, towards 0.12 eV/Å. Atoms tagged 0 stayed where the potentials put them, and those tagged 2 moved as one body. The undoped stacks' and crystalline oxides' values were calculated beforehand in the DFT code, with the same PAW files. A threshold shift is the vacuum step of a blank, which is the same stack with a layer of HfO₂, less this stack's. In trials with P alone, at eight cations a cell, no chain of bonds joined the silica to the hafnia in 3 of 16 cells. The shift of such a cell is that of two separate faces with the oxide between them, and not of a bonded gate stack. The blank's layer has as many cations as this one. What HSE06 adds to the blank is taken from a blank with eight. No cell was tested for whether bonds still join the silica to the hafnia.", "check_against_measurements": "At this dose the method failed its check. With La, Al and Y, mean shifts from the blank were 0.165 V off, where predicting no shift gives 0.166, though the three came out in the measured order. From the stack with no layer, which wasn't the check's zero, they were 0.05 V off. The measured values were interpolated or scaled from other doses, and the other elements and quantities are unchecked at this one. No measured shift was compared for Be. No measured shift was compared for P.", "limits": "There is no silicon channel, gate metal or fixed charge, and the layer was put at the interface by hand. The potentials have no explicit long-range electrostatics. PET-MAD's energies favour large dipoles more than r²SCAN's do, so it probably exaggerates differences between layers. The slab's free faces can set its gap. The melt's height is fixed by an assumed volume for each oxide, which the added thickness mostly repeats.", "note": "This is one small glass. Its step scatters from glass to glass by 0.6 to 1.2 V, depending on the layer, so only the mean of many is a prediction. A state's shares are as the DFT code divides it among the atoms, and another division would give other shares.", "zero_of_the_shifts": "The blank only adds HfO₂ to HfO₂, which should shift nothing, yet its vacuum step lies 0.21 ± 0.05 V from that of the stack with no layer, for an unknown cause. So the zero of these shifts is unsure by about that much, and those from the blank were mostly more negative than the measured ones. This layer's mean shift is negative from the blank and positive from the stack with no layer, so the calculation doesn't show which way it moves a threshold.", "threshold_shift_of_all_cells_V": {"mean": -0.17, "standard_error": 0.089, "cells": 127, "mean_from_the_stack_with_no_layer": 0.041}, "r2SCAN": {"vacuum_step_hafnia_less_silica_eV": -1.511, "slab_gap_eV": 4.265, "highest_filled_state_shares": {"Si": 0.0, "O": 0.96, "Hf": 0.04, "P": 0.0, "Be": 0.0}, "lowest_empty_state_shares": {"Si": 0.0, "O": 0.4, "Hf": 0.59, "P": 0.0, "Be": 0.01}, "threshold_shift_V": 0.499, "largest_force_left_eV_per_angstrom": 0.105, "dopants": {"Be": {"effective_coordination_number": 3.22, "oxygen_bond_angstrom": 1.564, "share_of_its_oxygens_on_Si": 0.2, "share_of_its_oxygens_on_Hf": 0.8}, "P": {"effective_coordination_number": 3.97, "oxygen_bond_angstrom": 1.535, "share_of_its_oxygens_on_Si": 0.0, "share_of_its_oxygens_on_Hf": 1.0}}, "Si_O_Si_bridges": 46, "oxygens_on_one_Si": 4, "O_O_bonds": 0}, "structure_from_the_learned_potentials": {"cell_angstrom": [10.5, 10.5, 28.0], "elements": "Si O Si Si Si O O O O Si O O Si O O O O O Si O O Si O O Si Si O Si O Si O O O O Si O O Si O Si O O O Si Si O Si Si Si O Si O O O Si O O O O O O O O Si O O O O O Si O O Hf O Hf O O O O O O Hf O O O Hf Hf O Hf O O Hf Hf Hf O O Hf O Hf O O Hf Hf Hf O Hf O O O Hf O O Hf Hf Hf O O O O O O Hf O O Hf O O O O O O O O O O Hf O O Hf Hf O O O O O O O P O Be Be O P O O", "tags": "00001001110001000001110011011001110110111000011011000011100110111100100022121212221221212222211121112112212222112212212112211122222111111211111111111111111", "positions_angstrom": [[8.664, 9.329, 6.37], [10.185, 8.838, 6.309], [7.684, 6.596, 6.223], [7.259, 2.282, 8.649], [7.794, 9.521, 12.748], [2.057, 10.131, 6.291], [5.978, 1.662, 7.855], [3.024, 5.698, 11.978], [4.748, 7.662, 12.025], [2.824, 2.408, 9.202], [9.453, 3.037, 5.376], [3.985, 9.291, 7.766], [4.941, 5.082, 6.396], [9.958, 10.249, 9.488], [10.035, 4.465, 7.625], [1.264, 8.725, 8.354], [8.048, 9.364, 7.89], [1.68, 3.224, 8.422], [7.469, 8.053, 8.689], [3.597, 10.078, 12.553], [3.612, 7.326, 9.744], [1.965, 10.142, 12.457], [6.226, 5.941, 5.88], [8.746, 0.332, 5.759], [5.289, 4.395, 9.33], [4.102, 6.488, 11.09], [8.416, 2.32, 7.533], [9.115, 0.721, 10.469], [4.194, 3.21, 9.438], [5.539, 1.998, 6.309], [4.389, 0.881, 6.039], [8.986, 5.741, 11.298], [10.349, 7.878, 10.554], [7.766, 1.319, 9.835], [3.386, 0.126, 7.08], [2.248, 2.183, 10.694], [0.613, 5.04, 10.06], [2.026, 5.938, 6.243], [8.731, 10.454, 11.826], [4.81, 9.274, 11.821], [6.772, 3.714, 9.238], [6.88, 1.986, 5.386], [7.811, 8.13, 5.621], [4.512, 8.522, 9.067], [0.859, 4.606, 8.539], [10.111, 1.923, 10.85], [0.962, 2.276, 11.649], [1.22, 8.806, 6.733], [0.005, 5.158, 11.554], [5.219, 5.407, 10.584], [9.922, 4.499, 5.996], [8.8, 5.603, 5.601], [1.813, 5.718, 7.844], [5.887, 7.891, 8.548], [8.951, 7.37, 11.231], [0.547, 3.744, 12.243], [6.248, 9.728, 12.358], [4.932, 5.23, 7.999], [3.539, 5.602, 5.778], [1.604, 9.76, 10.902], [1.381, 1.202, 12.832], [0.9, 5.006, 5.48], [4.761, 9.62, 10.236], [0.588, 9.12, 9.794], [7.812, 7.964, 10.242], [8.465, 8.02, 12.662], [4.967, 3.49, 6.085], [1.839, 7.519, 5.99], [1.279, 9.234, 13.545], [8.409, 1.913, 5.962], [7.998, 6.759, 7.837], [3.024, 1.074, 8.324], [6.274, 5.244, 21.098], [7.386, 3.494, 20.808], [2.084, 10.362, 17.723], [10.107, 10.492, 20.61], [7.848, 2.742, 14.308], [7.717, 1.745, 22.622], [7.472, 7.413, 16.846], [4.908, 1.742, 22.574], [10.106, 3.487, 20.606], [3.61, 10.491, 22.197], [10.031, 8.708, 15.553], [2.138, 10.491, 20.805], [7.388, 10.496, 20.808], [8.152, 0.128, 18.607], [1.022, 1.741, 21.087], [7.424, 5.269, 18.991], [1.024, 8.741, 21.09], [2.466, 8.742, 22.62], [2.465, 1.744, 22.613], [8.862, 3.491, 22.195], [1.024, 5.24, 21.088], [2.384, 3.386, 18.527], [2.442, 3.677, 14.277], [6.484, 1.852, 18.813], [6.275, 8.746, 21.096], [4.798, 8.613, 15.409], [7.88, 3.319, 18.644], [10.148, 2.967, 15.036], [4.858, 10.494, 20.614], [1.449, 6.801, 17.642], [2.062, 5.509, 13.715], [8.861, 10.494, 22.197], [7.719, 5.242, 22.624], [1.572, 2.336, 15.391], [10.16, 1.742, 22.566], [4.908, 5.243, 22.573], [2.136, 6.991, 20.806], [6.272, 1.745, 21.097], [1.424, 8.591, 18.556], [8.827, 0.569, 16.666], [3.611, 6.99, 22.198], [3.608, 3.491, 22.197], [5.676, 8.6, 17.291], [10.105, 6.99, 20.606], [4.908, 8.741, 22.57], [0.819, 0.22, 16.027], [2.465, 5.241, 22.619], [1.645, 5.3, 18.915], [4.08, 9.943, 17.861], [8.864, 6.992, 22.198], [7.718, 8.748, 22.624], [9.071, 1.83, 18.968], [4.853, 1.388, 17.35], [3.685, 7.098, 17.039], [4.857, 6.992, 20.613], [10.16, 5.24, 22.563], [4.857, 3.492, 20.614], [2.137, 3.493, 20.802], [10.16, 8.737, 22.566], [8.208, 3.406, 16.639], [9.15, 8.985, 18.604], [6.605, 8.588, 19.043], [0.895, 6.301, 15.676], [9.4, 6.846, 15.77], [1.66, 1.518, 18.884], [7.386, 6.995, 20.813], [7.371, 1.042, 15.366], [8.252, 7.194, 18.775], [6.537, 10.358, 17.07], [4.203, 3.155, 17.989], [1.432, 3.558, 16.865], [9.866, 6.508, 17.674], [2.991, 1.302, 16.466], [5.587, 1.767, 15.62], [0.464, 6.154, 12.742], [8.773, 3.597, 15.184], [2.272, 8.698, 15.933], [9.892, 10.134, 16.144], [1.015, 9.25, 15.026], [7.841, 10.032, 14.264], [3.52, 7.813, 15.649], [3.329, 6.849, 14.51], [8.76, 5.094, 14.869]]}, "structure_after_r2SCAN": {"cell_angstrom": [10.5, 10.5, 28.0], "elements": "Si O Si Si Si O O O O Si O O Si O O O O O Si O O Si O O Si Si O Si O Si O O O O Si O O Si O Si O O O Si Si O Si Si Si O Si O O O Si O O O O O O O O Si O O O O O Si O O Hf O Hf O O O O O O Hf O O O Hf Hf O Hf O O Hf Hf Hf O O Hf O Hf O O Hf Hf Hf O Hf O O O Hf O O Hf Hf Hf O O O O O O Hf O O Hf O O O O O O O O O O Hf O O Hf Hf O O O O O O O P O Be Be O P O O", "tags": "00001001110001000001110011011001110110111000011011000011100110111100100022121212221221212222211121112112212222112212212112211122222111111211111111111111111", "positions_angstrom": [[8.664, 9.329, 6.37], [10.185, 8.838, 6.309], [7.684, 6.596, 6.223], [7.259, 2.282, 8.649], [7.918, 9.483, 12.736], [2.057, 10.131, 6.291], [5.978, 1.662, 7.855], [3.136, 5.714, 11.948], [4.846, 7.705, 11.988], [2.835, 2.415, 9.194], [9.453, 3.037, 5.376], [3.985, 9.291, 7.766], [4.941, 5.082, 6.396], [10.018, 10.267, 9.488], [10.035, 4.465, 7.625], [1.264, 8.725, 8.354], [8.048, 9.364, 7.89], [1.68, 3.224, 8.422], [7.469, 8.053, 8.689], [3.763, 10.178, 12.489], [3.618, 7.346, 9.757], [2.13, 10.126, 12.404], [6.226, 5.941, 5.88], [8.746, 0.332, 5.759], [5.306, 4.403, 9.326], [4.192, 6.522, 11.074], [8.416, 2.32, 7.533], [9.166, 0.734, 10.464], [4.198, 3.23, 9.445], [5.539, 1.998, 6.309], [4.389, 0.881, 6.039], [9.129, 5.722, 11.374], [10.417, 7.873, 10.555], [7.81, 1.332, 9.835], [3.386, 0.126, 7.08], [2.286, 2.15, 10.686], [0.685, 5.025, 10.082], [2.026, 5.938, 6.243], [8.828, 10.428, 11.81], [4.945, 9.315, 11.785], [6.781, 3.712, 9.232], [6.88, 1.986, 5.386], [7.811, 8.13, 5.621], [4.512, 8.522, 9.067], [0.859, 4.606, 8.539], [10.154, 1.926, 10.888], [1.025, 2.241, 11.669], [1.22, 8.806, 6.733], [0.154, 5.148, 11.614], [5.301, 5.445, 10.555], [9.922, 4.499, 5.996], [8.8, 5.603, 5.601], [1.813, 5.718, 7.844], [5.887, 7.891, 8.548], [9.025, 7.335, 11.209], [0.659, 3.71, 12.273], [6.381, 9.735, 12.355], [4.932, 5.23, 7.999], [3.539, 5.602, 5.778], [1.703, 9.738, 10.872], [1.481, 1.14, 12.817], [0.9, 5.006, 5.48], [4.851, 9.634, 10.201], [0.636, 9.126, 9.8], [7.871, 7.908, 10.225], [8.552, 7.978, 12.636], [4.967, 3.49, 6.085], [1.839, 7.519, 5.99], [1.608, 9.13, 13.502], [8.409, 1.913, 5.962], [7.998, 6.759, 7.837], [3.024, 1.074, 8.324], [6.945, 5.155, 21.046], [8.056, 3.405, 20.756], [2.654, 10.278, 17.669], [10.778, 10.403, 20.558], [8.407, 2.647, 14.223], [8.387, 1.656, 22.57], [8.041, 7.333, 16.763], [5.578, 1.653, 22.522], [10.777, 3.398, 20.554], [4.28, 10.402, 22.145], [10.542, 8.628, 15.536], [2.808, 10.402, 20.753], [8.058, 10.407, 20.756], [8.723, 0.048, 18.557], [1.693, 1.652, 21.035], [8.015, 5.181, 18.936], [1.695, 8.652, 21.038], [3.136, 8.653, 22.568], [3.135, 1.655, 22.561], [9.532, 3.402, 22.143], [1.694, 5.151, 21.036], [2.941, 3.312, 18.47], [2.821, 3.595, 14.149], [7.096, 1.764, 18.772], [6.945, 8.657, 21.044], [5.323, 8.421, 15.358], [8.49, 3.229, 18.602], [10.68, 2.862, 15.035], [5.529, 10.405, 20.562], [1.995, 6.723, 17.595], [2.334, 5.451, 13.742], [9.532, 10.405, 22.145], [8.389, 5.154, 22.572], [2.105, 2.245, 15.337], [10.83, 1.653, 22.514], [5.579, 5.154, 22.521], [2.807, 6.902, 20.754], [6.942, 1.656, 21.045], [2.011, 8.505, 18.519], [9.372, 0.467, 16.604], [4.281, 6.902, 22.146], [4.278, 3.402, 22.145], [6.234, 8.538, 17.221], [10.775, 6.901, 20.554], [5.578, 8.652, 22.518], [1.373, 0.115, 15.997], [3.136, 5.152, 22.567], [2.226, 5.229, 18.859], [4.637, 9.843, 17.801], [9.534, 6.903, 22.146], [8.388, 8.659, 22.572], [9.675, 1.733, 18.904], [5.404, 1.325, 17.353], [4.169, 6.936, 16.986], [5.527, 6.903, 20.561], [10.83, 5.151, 22.511], [5.527, 3.403, 20.563], [2.808, 3.404, 20.75], [10.83, 8.648, 22.514], [8.725, 3.259, 16.58], [9.706, 8.901, 18.594], [7.16, 8.47, 18.973], [1.394, 6.203, 15.603], [9.89, 6.772, 15.688], [2.261, 1.434, 18.842], [8.057, 6.906, 20.762], [7.889, 1.002, 15.354], [8.822, 7.106, 18.699], [7.079, 10.294, 17.046], [4.764, 3.088, 17.978], [2.002, 3.48, 16.804], [10.419, 6.443, 17.59], [3.558, 1.219, 16.42], [6.15, 1.784, 15.663], [0.664, 6.104, 12.822], [9.304, 3.487, 15.135], [2.807, 8.564, 15.854], [10.443, 10.046, 16.117], [1.522, 9.131, 15.0], [8.057, 9.935, 14.263], [4.036, 7.634, 15.588], [3.807, 6.659, 14.468], [9.276, 4.983, 14.854]]}, "run_times": ["melt and quench of 2 cells with the learned potential PET-MAD, 64 runs (155 atoms): 3,953 to 5,178 s each on 4 vCPUs (AMD EPYC).", "r²SCAN relaxation, 128 runs (155 atoms): 99 to 904 s each on 16 vCPUs (AMD EPYC, Intel Xeon).", "HSE06 single point, 3 runs (155 atoms): 358 to 512 s each on 16 vCPUs (AMD EPYC)."]}